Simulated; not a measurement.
{"formula": "Ta5Nb4V", "space_group": "P4/mmm", "property": "magnetic ground state among collinear orders", "method": {"name": "r²SCAN", "program": "dft", "known_error": "On metals of V to Ni other than oxides and halides in our tests, it told rightly whether a magnet has a net moment or is an antiferromagnet in 82 of 96, made strong magnets' net moments 14% too large on average, and gave moments to 13 of 22 that have no magnetic order. Its competing phases and elements may have used any of our builds. Put on one zero, their energies agreed within 0.13 meV per atom in nine of ten, but about one magnetic run in fifty ended in another state."}, "notes": ["The moments are spins alone, and a site's is that within a sphere whose radius is about 0.4 of its atom's shortest bond.", "A label such as Nb2 counts that element's sites, in the structure's order.", "The values with spin–orbit coupling rest on a further run, with no atom moved and the spins started along c. All the others leave it out.", "Plain r²SCAN's moments in the antiferromagnetic metals that we tested were about right where the measured ones are large, but 1 to 2 μB too high where those are about 2 μB or less. Plain r²SCAN also gives moments, small or large, to many metals that have no magnetic order."], "caution": "Some of these results are doubtful; see the notes after them.", "structure": {"cell": {"a": 3.292, "c": 16.325}, "sites": [["Ta", "1a", 0, 0, 0], ["Ta", "2g", 0, 0, 0.2039], ["Ta", "2g", 0, 0, 0.4058], ["Nb", "2h", 0.5, 0.5, 0.1017], ["Nb", "2h", 0.5, 0.5, 0.3047], ["V", "1d", 0.5, 0.5, 0.5]], "relaxed_in": "r²SCAN", "starting_structure": "a calculated one from the Alexandria database"}, "values": {"magnetic_order": "antiferromagnetic", "kind_of_order_is_decided_in_this_method": true, "net_moment_μB_per_formula_unit": 0.0, "site_moments_μB": {"Nb2": [0.05, -0.05], "V": [1.55, -1.55]}, "with_spin_orbit": {"sizes_of_spin_moments_μB": {"V": 1.57}}, "without_it_on_the_same_k_points": {"sizes_of_spin_moments_μB": {"V": 1.6}}, "list_of_orders": [{"order": "the ground state's order (spins opposed in all of the V–V pairs at 3.28 Å, none at 4.64 Å and all at 16.37 Å)", "energy_meV_per_magnetic_atom": -76}, {"order": "spins opposed in all of the V–V pairs at 3.28 Å, none at 4.64 Å and none at 16.37 Å", "energy_meV_per_magnetic_atom": -72}, {"order": "spins opposed in half of the V–V pairs at 3.28 Å, half at 4.64 Å and none at 16.37 Å", "energy_meV_per_magnetic_atom": -39}, {"order": "spins opposed in half of the V–V pairs at 3.28 Å, all at 4.64 Å and all at 16.37 Å", "energy_meV_per_magnetic_atom": -5.5}, {"order": "parallel spins (1.2 μB on V)", "energy_meV_per_magnetic_atom": 0}]}, "ground_state": {"method": "r²SCAN", "program": "dft", "energy_above_hull_meV_per_atom": 32}, "notes_on_the_results": {"notes": ["By their coarse meshes of k-points, the list's energies can be several meV off.", "Spins are opposed in all of the V–V pairs at 3.29 Å and in none at 4.66 Å. The spins form alternating (111) layers, 2.3 Å apart.", "This is the lowest state found from eight collinear starts. The list's distances and energies, per V, are from rougher runs with fewer k-points, on the structure relaxed from parallel spins. With the two compared states relaxed and with the full k-points, this state lies 76 meV per V below parallel spins. The list leaves out further states, from −4.7 up."]}}